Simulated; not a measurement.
{"series": "Core levels after adsorption of the compounds MCl4 on bare α-Al₂O₃(0001)", "what_changes": "the central atom M", "about": "These values are gathered from the members' own records, and the series may have further members that aren't given here. A pair of members is compared in the methods that have both. The methods disagree on it if two put it in opposite orders, each by more than any stated margin, and it's otherwise too close to tell if one is within that margin. Signs are counted likewise. A percentage is null where the mean size is within the margin. Agreement between methods doesn't show that they're right.", "quantities": [{"quantity": "shift of the named atom's line from the free molecule's, in eV", "methods_and_checks": ["Plane-wave PAW DFT in VASP 6.6.1, as the difference of total energies with and without a core hole, corrected on a surface for the hole's periodic images. Each functional takes the same structure, which r²SCAN+rVV10 in our DFT code relaxed, mostly from a learned potential's proposal. Each element's binding energies are tied to one measured line, so the functionals' agreement on their size shows little, and it's their changes between members that test them. The runs have a frozen core, and on our test molecules r²SCAN's 2p shifts of Al, Si, P and S were on average 6 to 7% larger than all-electron PySCF's, by up to 0.6 eV, and some metals' were off by as large a share or more. A small shift whose initial- and final-state parts nearly cancel can be off by a larger one. A member with unlike atoms of an element gives the sort that its note names. Unless the quantity names an element, that atom can be of another element from one member to the next, as the one that binds comes first. Outside metals each face has its own zero, its vacuum level, so a change of binding energy between faces includes that of their potentials, and spectra wouldn't show it as it stands. Members can differ in their site and coverage, and their own records have the known errors."], "members": [{"member": "SiCl4", "note": "2p3/2 of Si in SiCl4, bonded to 4 Cl; counted from free SiCl4's Si bonded to 4 Cl; its sort is unchecked against measurements", "r²SCAN": -0.32, "HSE06": -0.28, "PBEsol": -0.4}, {"member": "TiCl4", "note": "2p3/2 of Ti in TiCl4, bonded to 4 Cl, and to 3 O of the surface; counted from free TiCl4's Ti bonded to 4 Cl; its own record has a doubt; its sort is unchecked against measurements. Its energy was slow to settle, probably as electrons drifted into a level that the hole pulls down, so every functional's value may include some or all of that transfer. Its values, but for PBEsol's, are from a second start, which stops sooner, with less transfer of electrons, and where a transfer is real the first may be the better.", "HSE06": -1.23, "PBEsol": -1.57}, {"member": "ZrCl4", "note": "3d5/2 of Zr in ZrCl4, bonded to 4 Cl, and to 3 O of the surface; counted from free ZrCl4's Zr bonded to 4 Cl; its own record has a doubt; its sort is unchecked against measurements. Its energy was slow to settle, probably as electrons drifted into a level that the hole pulls down, so every functional's value may include some or all of that transfer.", "r²SCAN": -1.36, "HSE06": -1.32, "PBEsol": -1.42}, {"member": "SnCl4", "note": "3d5/2 of Sn in SnCl4, bonded to 4 Cl, and to 2 O of the surface; counted from free SnCl4's Sn bonded to 4 Cl; its own record has a doubt; its sort is unchecked against measurements. Its energy was slow to settle, probably as electrons drifted into a level that the hole pulls down, so every functional's value may include some or all of that transfer.", "r²SCAN": -1.76, "HSE06": -1.61, "PBEsol": -1.85}, {"member": "HfCl4", "note": "4f7/2 of Hf in HfCl4, bonded to 4 Cl, and to 3 O of the surface; counted from free HfCl4's Hf bonded to 4 Cl; its sort is unchecked against measurements", "r²SCAN": -1.42, "HSE06": -1.42}]}, {"quantity": "Cl 2p3/2 binding energy from the clean face's vacuum level, in eV", "methods_and_checks": ["Plane-wave PAW DFT in VASP 6.6.1, as the difference of total energies with and without a core hole, corrected on a surface for the hole's periodic images. Each functional takes the same structure, which r²SCAN+rVV10 in our DFT code relaxed, mostly from a learned potential's proposal. Each element's binding energies are tied to one measured line, so the functionals' agreement on their size shows little, and it's their changes between members that test them. The runs have a frozen core, and on our test molecules r²SCAN's 2p shifts of Al, Si, P and S were on average 6 to 7% larger than all-electron PySCF's, by up to 0.6 eV, and some metals' were off by as large a share or more. A small shift whose initial- and final-state parts nearly cancel can be off by a larger one. A member with unlike atoms of an element gives the sort that its note names. Unless the quantity names an element, that atom can be of another element from one member to the next, as the one that binds comes first. Outside metals each face has its own zero, its vacuum level, so a change of binding energy between faces includes that of their potentials, and spectra wouldn't show it as it stands. Members can differ in their site and coverage, and their own records have the known errors."], "members": [{"member": "SiCl4", "note": "2p3/2 of Cl in SiCl4, bonded to Si, and to Al of the surface; its sort is unchecked against measurements", "r²SCAN": 206.79, "HSE06": 206.79, "PBEsol": 206.68}, {"member": "TiCl4", "note": "2p3/2 of Cl in TiCl4, bonded to Ti, and to Al of the surface; the mean of 2 at 204.17 and 1 at 204.83 in r²SCAN; its own record has a doubt; its sort is unchecked against measurements", "r²SCAN": 204.39, "HSE06": 204.43, "PBEsol": 204.41}, {"member": "ZrCl4", "note": "2p3/2 of Cl in ZrCl4, bonded to Zr, and to Al of the surface; the mean of 2 at 204.59 and 1 at 205.09 in r²SCAN; its sort is unchecked against measurements", "r²SCAN": 204.76, "HSE06": 204.77, "PBEsol": 204.75}, {"member": "SnCl4", "note": "2p3/2 of Cl in SnCl4, bonded to Sn, and to Al of the surface; the mean of 2 at 204.30 and 1 at 205.13 in r²SCAN; its own record has a doubt; its sort is unchecked against measurements", "r²SCAN": 204.58, "HSE06": 204.58, "PBEsol": 204.55}, {"member": "HfCl4", "note": "2p3/2 of Cl in HfCl4, bonded to Hf, and to Al of the surface; the mean of 2 at 204.63 and 1 at 205.15 in r²SCAN; its sort is unchecked against measurements", "r²SCAN": 204.8, "HSE06": 204.8, "PBEsol": 204.8}], "agreement": {"margin": 0.1, "all methods": {"on_each_member's_sign": {"agree": 5, "disagree": 0}, "on_each_pair's_order": {"agree": 9, "disagree": 0, "too_close_to_tell": 1}}, "HSE06 against r²SCAN": {"on_each_member's_sign": {"agree": 5, "disagree": 0}, "on_each_pair's_order": {"agree": 9, "disagree": 0, "too_close_to_tell": 1}, "mean_difference": 0.01, "mean_absolute_difference_as_percent_of_the_mean_size": 0.0, "mean_absolute_difference_in_changes_between_members_as_percent_of_their_mean_size": 1.8}, "PBEsol against r²SCAN": {"on_each_member's_sign": {"agree": 5, "disagree": 0}, "on_each_pair's_order": {"agree": 9, "disagree": 0, "too_close_to_tell": 1}, "mean_difference": -0.026, "mean_absolute_difference_as_percent_of_the_mean_size": 0.0, "mean_absolute_difference_in_changes_between_members_as_percent_of_their_mean_size": 5.8}}}, {"quantity": "shift from the substrate's own line, of a surface atom that the species has changed, in eV", "methods_and_checks": ["Plane-wave PAW DFT in VASP 6.6.1, as the difference of total energies with and without a core hole, corrected on a surface for the hole's periodic images. Each functional takes the same structure, which r²SCAN+rVV10 in our DFT code relaxed, mostly from a learned potential's proposal. Each element's binding energies are tied to one measured line, so the functionals' agreement on their size shows little, and it's their changes between members that test them. The runs have a frozen core, and on our test molecules r²SCAN's 2p shifts of Al, Si, P and S were on average 6 to 7% larger than all-electron PySCF's, by up to 0.6 eV, and some metals' were off by as large a share or more. A small shift whose initial- and final-state parts nearly cancel can be off by a larger one. A member with unlike atoms of an element gives the sort that its note names. Unless the quantity names an element, that atom can be of another element from one member to the next, as the one that binds comes first. Outside metals each face has its own zero, its vacuum level, so a change of binding energy between faces includes that of their potentials, and spectra wouldn't show it as it stands. Members can differ in their site and coverage, and their own records have the known errors."], "members": [{"member": "SiCl4", "note": "2p3/2 of surface Al bonded to 3 O, and to Cl of the species; its sort is unchecked against measurements", "r²SCAN": 0.12, "HSE06": 0.19, "PBEsol": 0.19}, {"member": "TiCl4", "note": "1s of surface O bonded to 3 Al, and to Ti of the species; the mean of 1 at 0.71 and 2 at 1.06 in r²SCAN; its own record has a doubt; its sort is unchecked against measurements", "r²SCAN": 0.94, "HSE06": 1.03, "PBEsol": 0.89}, {"member": "ZrCl4", "note": "1s of surface O bonded to 3 Al, and to Zr of the species; the mean of 1 at 0.79 and 2 at 1.07 in r²SCAN; its sort is unchecked against measurements", "r²SCAN": 0.98, "HSE06": 1.04, "PBEsol": 0.94}, {"member": "SnCl4", "note": "1s of surface O bonded to 3 Al, and to Sn of the species; its own record has a doubt; its sort is unchecked against measurements", "r²SCAN": 0.95, "HSE06": 0.99, "PBEsol": 0.89}, {"member": "HfCl4", "note": "1s of surface O bonded to 3 Al, and to Hf of the species; its sort is unchecked against measurements", "r²SCAN": 1.13, "HSE06": 1.18, "PBEsol": 1.08}], "agreement": {"margin": 0.1, "all methods": {"on_each_member's_sign": {"agree": 5, "disagree": 0}, "on_each_pair's_order": {"agree": 7, "disagree": 0, "too_close_to_tell": 3}}, "HSE06 against r²SCAN": {"on_each_member's_sign": {"agree": 5, "disagree": 0}, "on_each_pair's_order": {"agree": 7, "disagree": 0, "too_close_to_tell": 3}, "mean_difference": 0.062, "mean_absolute_difference_as_percent_of_the_mean_size": 7.5, "mean_absolute_difference_in_changes_between_members_as_percent_of_their_mean_size": 5.8}, "PBEsol against r²SCAN": {"on_each_member's_sign": {"agree": 5, "disagree": 0}, "on_each_pair's_order": {"agree": 7, "disagree": 0, "too_close_to_tell": 3}, "mean_difference": -0.026, "mean_absolute_difference_as_percent_of_the_mean_size": 6.6, "mean_absolute_difference_in_changes_between_members_as_percent_of_their_mean_size": 13.1}}}]}